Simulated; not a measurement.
{"material": "Pd₂As on 4H-SiC(0001)", "family": "contacts to silicon carbide", "design": {"semiconductor": "4H-SiC", "face": "(0001)", "contact": "Pd2As"}, "name": "Pd₂As on 4H-SiC(0001)", "semiconductor": "4H-SiC", "semiconductor_face": "(0001)", "contact": "Pd2As", "contact_structure": "relaxed from COD 9012381", "contact_space_group": "Cmc2_1", "spin": "none, so any magnetic order is left out", "terminating_element": null, "segregated_element": null, "method": "Periodic cells of alternating semiconductor and contact, each with two interfaces and its own orientation of the contact, which takes the strain. The learned potential PET-MAD chose each cell's endings and arrangement. Our DFT code then relaxed all but the semiconductor's middle in r²SCAN (PAW, 480 eV). A barrier joins r²SCAN's Fermi level to the bulk's HSE06 band edges through the electrostatic potential in that middle, with spin–orbit coupling in the valence edge. It is the named face's, and the interface energy is the mean of that face's and the opposite one's. The interface energy is against the bulk semiconductor and the strained contact, whose strain energy is the learned potential's, at the chemical potentials given, which are in the middle of any range that is left free, and against the pure element for any added atoms. That with no reservoir has each cell at the potentials that favour it least, of those that the two crystals allow. A relaxation has settled once its forces are under 0.12 eV/Å and the next step promises under 0.03 eV, or once they are under 0.35 eV/Å and two steps have gained under 0.03 eV.", "check_against_measurements": {"summary": "This method failed its comparison with measurements on such contacts. Against 8 published barriers of cleanly laid or reacted contacts on bare 6H-SiC, it was 0.39 eV off (root mean square), and 0.18 eV too high on average. Seven more, on oxygen-covered 3C-SiC, were 0.71 eV too low. Over all 15, the difference between two contacts was 0.51 eV off, which is worse than the 0.41 eV of predicting none, and had the right sign in only 12 of 23 pairs that differ by 0.2 eV or more. Most compounds, and interface energies, are unchecked. The calculated gaps are 0.11 to 0.14 eV under the measured ones in Hara's thesis (Kyoto University). So these values are this method's, and aren't known to be a real contact's.", "properties": {}}, "notes": ["with one cell, the barrier is that of the arrangement found, and another search could give a different one", "on this polar face the barrier is rough, as the potential's slope in the semiconductor's middle is followed in a straight line to the face", "arsenic's chemical potential is against its layers as r²SCAN relaxed them, which lie much further apart than in grey arsenic", "every interface is clean and at 0 K; the search lets the outer 3 to 4 Å of each crystal mix, which for a reactive metal can take up most or all of the contact, as that may be only 11 Å thick", "the search is short and can miss the lowest arrangement, and the barriers have no image lowering or band bending", "the k-mesh is shifted to leave out the zone's centre, so states at a band's very edge aren't sampled; a negative barrier means that the Fermi level lies in the band, and its size is rough", "VASP supplied the band edges' small steps from the k-mesh to the true extrema, and the spin–orbit shift", "the search could add or remove outer atoms, so the element that meets the contact needn't be the one that usually ends this face"], "electron_barrier_eV": 1.41, "hole_barrier_eV": 1.73, "hse06_band_gap_eV": 3.14, "interface_energy_J_per_m2": 1.02, "interface_energy_with_no_reservoir_J_per_m2": 1.62, "values_are": "means over the cells", "cells_without_a_result": 0, "barrier_standard_error_eV": 0.27, "barrier_standard_error_is": "from the 0.27 eV by which such a contact's cells usually scatter", "chemical_potentials_against_the_elements_eV": {"Si": -0.36, "C": -0.36, "Pd": -0.28, "As": -0.57}, "cells": [{"contact_face": "(010)", "contact_strains_percent": [4.8, -6.4], "area_angstrom2": 65.5, "formula": "C72As27Pd60Si81", "electron_barrier_eV": 1.41, "hole_barrier_eV": 1.73, "interface_energy_J_per_m2": 1.02, "rough_electron_barrier_at_the_opposite_face_eV": 1.02, "k_mesh": [4, 4, 1], "largest_force_eV_per_angstrom": 0.052, "relaxation_settled": true, "thickest_mixed_layer_angstrom": 0.1, "contact_atoms": 87, "contact_atoms_over_3.6_angstrom_from_the_semiconductors": 66, "structure_from_the_learned_potential": {"lattice_angstrom": [[6.152, 0.0, 0.0], [0.0, 10.655, 0.0], [2.481, 5.027, 46.133]], "species": ["Pd", "Pd", "Pd", "As", "As", "As", "Pd", "Pd", "Pd", "Pd", "Pd", "Pd", "Pd", "Pd", "Pd", "Si", "Si", "Si", "Si", "Si", "Si", "Si", "Si", "C", "C", "C", "C", "C", "C", "C", "C", "Si", "Si", "Si", "Si", "Si", "Si", "Si", "Si", "C", "C", "C", "C", "C", "C", "C", "C", "Si", "Si", "Si", "Si", "Si", "Si", "Si", "Si", "C", "C", "C", "C", "C", "C", "C", "C", "Si", "Si", "Si", "Si", "Si", "Si", "Si", "Si", "C", "C", "C", "C", "C", "C", "C", "C", "Si", "Si", "Si", "Si", "Si", "Si", "Si", "Si", "C", "C", "C", "C", "C", "C", "C", "C", "Si", "Si", "Si", "Si", "Si", "Si", "Si", "Si", "C", "C", "C", "C", "C", "C", "C", "C", "Si", "Si", "Si", "Si", "Si", "Si", "Si", "Si", "C", "C", "C", "C", "C", "C", "C", "C", "Si", "Si", "Si", "Si", "Si", "Si", "Si", "Si", "C", "C", "C", "C", "C", "C", "C", "C", "Si", "Si", "Si", "Si", "Si", "Si", "Si", "Si", "C", "C", "C", "C", "C", "C", "C", "C", "Si", "Si", "Si", "Si", "Si", "Si", "Si", "Si", "Si", "As", "Pd", "Pd", "Pd", "As", "Pd", "Pd", "As", "Pd", "Pd", "Pd", "Pd", "Pd", "Pd", "Pd", "As", "As", "As", "As", "As", "As", "Pd", "Pd", "Pd", "Pd", "Pd", "Pd", "Pd", "Pd", "Pd", "As", "As", "As", "Pd", "Pd", "Pd", "Pd", "Pd", "Pd", "As", "As", "As", "Pd", "Pd", "Pd", "Pd", "Pd", "Pd", "Pd", "Pd", "Pd", "As", "As", "As", "As", "As", "As", "Pd", "Pd", "Pd", "Pd", "Pd", "Pd", "Pd", "Pd", "Pd", "As", "As", "As", "Pd", "Pd", "Pd"], "cartesian_positions_angstrom": [[5.127, 3.28, -16.352], [5.724, 7.028, -16.046], [5.68, 11.0, -16.144], [3.395, 1.55, -15.914], [3.756, 5.324, -15.915], [4.202, 9.008, -15.509], [1.343, 4.773, -15.678], [1.787, 9.154, -15.365], [3.242, 3.514, -13.918], [5.864, 8.713, -13.678], [1.713, 1.044, -13.771], [1.598, 6.66, -13.765], [6.064, 3.396, -13.758], [4.634, 0.622, -13.589], [4.577, 6.081, -13.581], [0.286, 10.527, -12.289], [0.267, 5.257, -12.324], [4.219, 8.021, -12.232], [2.825, 5.25, -12.26], [1.615, 2.931, -12.274], [2.968, 10.389, -12.212], [1.685, 8.328, -12.2], [4.588, 2.509, -12.275], [0.033, 10.64, -10.403], [6.162, 5.327, -10.427], [4.573, 7.987, -10.384], [1.55, 2.67, -10.404], [4.612, 2.651, -10.421], [3.062, 5.329, -10.384], [3.077, 10.651, -10.353], [1.524, 8.002, -10.348], [6.132, 7.104, -9.794], [4.615, 4.446, -9.807], [0.015, 1.764, -9.792], [4.626, 9.764, -9.765], [3.074, 1.77, -9.764], [3.051, 7.099, -9.734], [1.533, 4.444, -9.744], [1.546, 9.764, -9.703], [6.142, 7.099, -7.896], [4.615, 4.436, -7.91], [0.003, 1.773, -7.902], [4.622, 9.766, -7.88], [3.077, 1.777, -7.884], [3.068, 7.098, -7.861], [1.533, 4.437, -7.87], [1.54, 9.767, -7.84], [4.612, 6.21, -7.247], [6.148, 3.548, -7.249], [4.618, 0.887, -7.246], [3.079, 3.553, -7.246], [1.527, 6.214, -7.237], [-0.001, 8.871, -7.233], [3.082, 8.877, -7.228], [1.539, 0.891, -7.234], [3.079, 8.879, -5.343], [-0.0, 8.874, -5.346], [4.615, 0.888, -5.355], [3.078, 3.553, -5.356], [1.538, 0.892, -5.348], [-0.002, 3.549, -5.357], [4.613, 6.211, -5.355], [1.534, 6.216, -5.349], [4.616, 9.766, -4.719], [1.538, 9.766, -4.721], [-0.001, 1.776, -4.721], [4.614, 4.438, -4.722], [3.078, 1.778, -4.722], [1.537, 4.438, -4.725], [-0.002, 7.099, -4.719], [3.076, 7.101, -4.722], [4.614, 9.767, -2.836], [1.538, 9.767, -2.836], [0.0, 1.776, -2.836], [4.614, 4.44, -2.836], [3.076, 1.776, -2.836], [1.538, 4.44, -2.836], [0.0, 7.103, -2.836], [3.076, 7.103, -2.836], [0.0, 0.0, -2.205], [3.076, 0.0, -2.205], [1.538, 2.664, -2.205], [0.0, 5.327, -2.205], [4.614, 2.664, -2.205], [3.076, 5.327, -2.205], [1.538, 7.991, -2.205], [4.614, 7.991, -2.205], [0.0, 0.0, -0.312], [3.076, 0.0, -0.312], [1.538, 2.664, -0.312], [0.0, 5.327, -0.312], [4.614, 2.664, -0.312], [3.076, 5.327, -0.312], [1.538, 7.991, -0.312], [4.614, 7.991, -0.312], [4.614, 9.767, 0.312], [1.538, 9.767, 0.312], [0.0, 1.776, 0.312], [4.614, 4.44, 0.312], [3.076, 1.776, 0.312], [1.538, 4.44, 0.312], [0.0, 7.103, 0.312], [3.076, 7.103, 0.312], [4.614, 9.767, 2.199], [1.538, 9.767, 2.199], [0.0, 1.776, 2.199], [4.614, 4.44, 2.199], [3.076, 1.776, 2.199], [1.538, 4.44, 2.199], [0.0, 7.103, 2.199], [3.076, 7.103, 2.199], [3.076, 8.879, 2.83], [0.0, 8.879, 2.83], [4.614, 0.888, 2.83], [3.076, 3.552, 2.83], [1.538, 0.888, 2.83], [0.0, 3.552, 2.83], [4.614, 6.215, 2.83], [1.538, 6.215, 2.83], [3.076, 8.887, 4.733], [0.0, 8.886, 4.734], [4.613, 0.892, 4.732], [3.076, 3.549, 4.725], [1.537, 0.888, 4.731], [0.0, 3.548, 4.726], [4.616, 6.215, 4.723], [1.54, 6.214, 4.721], [4.614, 9.778, 5.361], [1.537, 9.774, 5.364], [0.001, 1.773, 5.357], [4.614, 4.436, 5.338], [3.072, 1.774, 5.356], [1.538, 4.435, 5.339], [0.005, 7.105, 5.336], [3.077, 7.107, 5.334], [3.083, 7.108, 7.217], [1.537, 4.433, 7.225], [4.612, 4.435, 7.227], [0.013, 7.104, 7.227], [3.065, 1.773, 7.253], [0.001, 1.772, 7.257], [4.617, 9.784, 7.266], [1.539, 9.776, 7.273], [0.005, 5.321, 7.832], [4.621, 7.994, 7.833], [3.068, 5.331, 7.832], [4.607, 2.653, 7.859], [1.555, 7.993, 7.855], [1.532, 2.667, 7.89], [3.073, 10.665, 7.912], [0.006, 10.664, 7.923], [4.639, 7.994, 9.715], [3.063, 5.335, 9.712], [0.0, 5.322, 9.736], [4.593, 2.657, 9.746], [1.571, 7.974, 9.763], [1.515, 2.682, 9.801], [3.071, 0.016, 9.848], [0.01, 0.015, 9.873], [4.601, 4.442, 10.274], [0.014, 7.094, 10.287], [4.622, 9.749, 10.418], [3.125, 7.089, 10.393], [1.54, 4.464, 10.431], [3.056, 1.819, 10.466], [6.12, 1.829, 10.485], [1.551, 9.734, 10.476], [4.162, 9.126, 12.64], [4.269, 4.369, 12.597], [1.56, 4.753, 12.743], [2.996, 2.307, 12.798], [3.59, 6.856, 12.694], [0.157, 6.905, 12.704], [5.863, 2.38, 12.805], [1.697, 8.978, 12.77], [1.305, 0.626, 13.101], [3.716, 0.091, 14.234], [5.336, 8.429, 14.639], [5.331, 5.419, 14.608], [1.699, 6.969, 14.753], [1.169, 3.296, 15.163], [0.07, 0.582, 15.23], [4.343, 2.842, 15.29], [3.099, 8.74, 15.737], [2.959, 4.992, 15.643], [2.457, 1.33, 16.023], [0.025, 10.1, 17.491], [-0.0, 3.212, 17.444], [0.039, 6.703, 16.634], [4.569, 1.31, 17.605], [4.621, 5.113, 17.597], [4.604, 8.192, 17.651], [2.46, 10.095, 17.802], [2.464, 3.276, 17.725], [2.277, 6.585, 17.538], [0.761, 1.388, 19.179], [0.734, 4.983, 19.271], [0.79, 8.27, 19.252], [3.13, 1.305, 19.669], [3.109, 5.045, 19.667], [3.137, 8.345, 19.729], [4.896, 10.148, 19.852], [4.776, 3.186, 19.867], [4.887, 6.668, 20.229], [1.899, 3.131, 21.213], [1.833, 6.647, 21.468], [1.767, 10.267, 21.273], [6.281, 1.44, 21.661], [6.222, 4.776, 21.692], [6.22, 8.508, 21.672], [3.918, 1.291, 21.987], [3.882, 4.752, 22.219], [3.864, 8.638, 22.18], [5.557, 2.931, 23.669], [5.615, 6.679, 23.397], [5.672, 10.431, 23.593], [1.757, 1.467, 23.658], [1.541, 4.802, 23.732], [1.542, 8.512, 23.743], [3.268, 3.199, 24.466], [3.2, 6.675, 23.878], [3.264, 10.247, 24.109], [0.214, 1.313, 25.65], [0.139, 4.902, 25.798], [0.069, 8.435, 25.817], [4.856, 3.048, 26.455], [4.492, 6.645, 26.028], [4.619, 10.328, 26.225], [2.498, 1.63, 26.485], [2.542, 4.658, 26.423], [2.462, 8.567, 26.412], [0.79, 3.3, 28.215], [0.769, 6.566, 27.532], [0.773, 10.428, 27.779], [3.203, 3.196, 28.51], [3.055, 6.913, 28.25], [3.143, 10.342, 28.202], [4.884, 1.39, 28.836], [4.741, 5.128, 28.505], [5.0, 8.379, 28.39]]}, "structure_relaxed_in_r2scan": {"lattice_angstrom": [[6.152, 0.0, 0.0], [0.0, 10.655, 0.0], [2.534, 4.986, 46.136]], "species": ["Pd", "Pd", "Pd", "As", "As", "As", "Pd", "Pd", "Pd", "Pd", "Pd", "Pd", "Pd", "Pd", "Pd", "Si", "Si", "Si", "Si", "Si", "Si", "Si", "Si", "C", "C", "C", "C", "C", "C", "C", "C", "Si", "Si", "Si", "Si", "Si", "Si", "Si", "Si", "C", "C", "C", "C", "C", "C", "C", "C", "Si", "Si", "Si", "Si", "Si", "Si", "Si", "Si", "C", "C", "C", "C", "C", "C", "C", "C", "Si", "Si", "Si", "Si", "Si", "Si", "Si", "Si", "C", "C", "C", "C", "C", "C", "C", "C", "Si", "Si", "Si", "Si", "Si", "Si", "Si", "Si", "C", "C", "C", "C", "C", "C", "C", "C", "Si", "Si", "Si", "Si", "Si", "Si", "Si", "Si", "C", "C", "C", "C", "C", "C", "C", "C", "Si", "Si", "Si", "Si", "Si", "Si", "Si", "Si", "C", "C", "C", "C", "C", "C", "C", "C", "Si", "Si", "Si", "Si", "Si", "Si", "Si", "Si", "C", "C", "C", "C", "C", "C", "C", "C", "Si", "Si", "Si", "Si", "Si", "Si", "Si", "Si", "C", "C", "C", "C", "C", "C", "C", "C", "Si", "Si", "Si", "Si", "Si", "Si", "Si", "Si", "Si", "As", "Pd", "Pd", "Pd", "As", "Pd", "Pd", "As", "Pd", "Pd", "Pd", "Pd", "Pd", "Pd", "Pd", "As", "As", "As", "As", "As", "As", "Pd", "Pd", "Pd", "Pd", "Pd", "Pd", "Pd", "Pd", "Pd", "As", "As", "As", "Pd", "Pd", "Pd", "Pd", "Pd", "Pd", "As", "As", "As", "Pd", "Pd", "Pd", "Pd", "Pd", "Pd", "Pd", "Pd", "Pd", "As", "As", "As", "As", "As", "As", "Pd", "Pd", "Pd", "Pd", "Pd", "Pd", "Pd", "Pd", "Pd", "As", "As", "As", "Pd", "Pd", "Pd"], "cartesian_positions_angstrom": [[5.045, 3.334, -16.301], [5.676, 7.05, -16.062], [5.608, 11.039, -16.135], [3.337, 1.57, -15.908], [3.676, 5.435, -15.94], [4.198, 9.021, -15.442], [1.297, 4.808, -15.709], [1.805, 9.096, -15.449], [3.181, 3.551, -13.888], [5.919, 8.706, -13.667], [1.667, 1.003, -13.81], [1.61, 6.623, -13.763], [6.064, 3.419, -13.767], [4.619, 0.576, -13.57], [4.624, 6.063, -13.603], [0.272, 10.51, -12.276], [0.258, 5.239, -12.307], [4.258, 7.971, -12.243], [2.859, 5.284, -12.264], [1.585, 2.865, -12.287], [2.941, 10.431, -12.197], [1.734, 8.336, -12.218], [4.571, 2.518, -12.299], [0.036, 10.647, -10.4], [6.173, 5.332, -10.42], [4.584, 7.99, -10.386], [1.554, 2.677, -10.406], [4.614, 2.657, -10.431], [3.064, 5.334, -10.39], [3.072, 10.658, -10.338], [1.541, 8.016, -10.354], [6.148, 7.11, -9.802], [4.622, 4.45, -9.812], [0.016, 1.773, -9.796], [4.625, 9.768, -9.77], [3.078, 1.777, -9.765], [3.061, 7.104, -9.738], [1.539, 4.446, -9.745], [1.547, 9.768, -9.696], [6.15, 7.1, -7.896], [4.618, 4.436, -7.907], [0.005, 1.775, -7.898], [4.624, 9.765, -7.879], [3.08, 1.78, -7.879], [3.073, 7.098, -7.861], [1.539, 4.437, -7.867], [1.54, 9.767, -7.834], [4.618, 6.209, -7.252], [6.15, 3.548, -7.252], [4.62, 0.886, -7.25], [3.082, 3.553, -7.248], [1.532, 6.214, -7.24], [0.0, 8.869, -7.235], [3.084, 8.876, -7.231], [1.541, 0.893, -7.237], [3.081, 8.876, -5.344], [-0.0, 8.872, -5.345], [4.617, 0.885, -5.355], [3.08, 3.551, -5.354], [1.539, 0.89, -5.347], [-0.002, 3.547, -5.356], [4.616, 6.209, -5.355], [1.536, 6.213, -5.349], [4.616, 9.765, -4.721], [1.539, 9.765, -4.723], [0.0, 1.776, -4.723], [4.615, 4.438, -4.724], [3.079, 1.776, -4.724], [1.538, 4.437, -4.726], [-0.001, 7.099, -4.721], [3.078, 7.099, -4.724], [4.614, 9.767, -2.836], [1.538, 9.767, -2.836], [0.0, 1.776, -2.836], [4.614, 4.44, -2.836], [3.076, 1.776, -2.836], [1.538, 4.44, -2.836], [0.0, 7.103, -2.836], [3.076, 7.103, -2.836], [0.0, 0.0, -2.205], [3.076, 0.0, -2.205], [1.538, 2.664, -2.205], [0.0, 5.327, -2.205], [4.614, 2.664, -2.205], [3.076, 5.327, -2.205], [1.538, 7.991, -2.205], [4.614, 7.991, -2.205], [0.0, 0.0, -0.312], [3.076, 0.0, -0.312], [1.538, 2.664, -0.312], [0.0, 5.327, -0.312], [4.614, 2.664, -0.312], [3.076, 5.327, -0.312], [1.538, 7.991, -0.312], [4.614, 7.991, -0.312], [4.614, 9.767, 0.312], [1.538, 9.767, 0.312], [0.0, 1.776, 0.312], [4.614, 4.44, 0.312], [3.076, 1.776, 0.312], [1.538, 4.44, 0.312], [0.0, 7.103, 0.312], [3.076, 7.103, 0.312], [4.614, 9.767, 2.199], [1.538, 9.767, 2.199], [0.0, 1.776, 2.199], [4.614, 4.44, 2.199], [3.076, 1.776, 2.199], [1.538, 4.44, 2.199], [0.0, 7.103, 2.199], [3.076, 7.103, 2.199], [3.076, 8.879, 2.83], [0.0, 8.879, 2.83], [4.614, 0.888, 2.83], [3.076, 3.552, 2.83], [1.538, 0.888, 2.83], [0.0, 3.552, 2.83], [4.614, 6.215, 2.83], [1.538, 6.215, 2.83], [3.079, 8.885, 4.729], [0.004, 8.884, 4.731], [4.615, 0.89, 4.729], [3.077, 3.547, 4.721], [1.539, 0.886, 4.727], [0.002, 3.546, 4.721], [4.618, 6.216, 4.718], [1.543, 6.213, 4.717], [4.618, 9.777, 5.363], [1.542, 9.773, 5.366], [0.004, 1.773, 5.359], [4.617, 4.438, 5.339], [3.074, 1.774, 5.357], [1.539, 4.435, 5.341], [0.007, 7.105, 5.34], [3.08, 7.107, 5.339], [3.084, 7.111, 7.218], [1.54, 4.436, 7.224], [4.617, 4.44, 7.22], [0.013, 7.106, 7.222], [3.071, 1.776, 7.25], [0.007, 1.774, 7.253], [4.622, 9.783, 7.263], [1.547, 9.776, 7.27], [0.007, 5.328, 7.84], [4.626, 7.995, 7.845], [3.073, 5.336, 7.837], [4.613, 2.66, 7.859], [1.554, 7.993, 7.867], [1.538, 2.671, 7.894], [3.082, 10.668, 7.917], [0.014, 10.664, 7.922], [4.643, 7.996, 9.722], [3.072, 5.343, 9.711], [0.007, 5.332, 9.742], [4.608, 2.671, 9.739], [1.571, 7.982, 9.77], [1.535, 2.685, 9.806], [3.093, 0.022, 9.848], [0.034, 0.02, 9.858], [4.604, 4.453, 10.28], [0.018, 7.1, 10.313], [4.646, 9.753, 10.405], [3.128, 7.094, 10.419], [1.552, 4.472, 10.429], [3.083, 1.821, 10.471], [6.135, 1.828, 10.482], [1.575, 9.741, 10.485], [4.263, 9.092, 12.63], [4.263, 4.372, 12.575], [1.611, 4.734, 12.759], [3.018, 2.274, 12.817], [3.527, 6.873, 12.728], [0.285, 6.951, 12.718], [5.804, 2.357, 12.793], [1.825, 9.06, 12.8], [1.25, 0.668, 13.089], [3.985, 0.139, 14.175], [5.355, 8.409, 14.679], [5.367, 5.477, 14.514], [1.672, 6.974, 14.826], [1.212, 3.273, 15.157], [0.319, 0.454, 15.372], [4.488, 2.928, 15.334], [3.088, 8.823, 15.598], [2.972, 5.019, 15.588], [2.62, 1.388, 15.936], [-0.058, 10.083, 17.606], [0.005, 3.169, 17.442], [0.006, 6.71, 16.645], [4.535, 1.307, 17.634], [4.62, 5.051, 17.516], [4.52, 8.214, 17.584], [2.358, 10.145, 17.664], [2.44, 3.275, 17.78], [2.255, 6.511, 17.586], [0.768, 1.36, 19.243], [0.688, 4.987, 19.289], [0.748, 8.269, 19.237], [3.116, 1.328, 19.687], [3.07, 4.956, 19.652], [3.078, 8.419, 19.672], [4.872, 10.152, 19.908], [4.8, 3.169, 19.863], [4.772, 6.672, 20.01], [1.795, 3.118, 21.307], [1.81, 6.662, 21.406], [1.771, 10.221, 21.3], [6.226, 1.388, 21.684], [6.206, 4.837, 21.696], [6.202, 8.452, 21.682], [3.875, 1.353, 22.015], [3.867, 4.788, 22.104], [3.855, 8.537, 22.134], [5.541, 3.029, 23.64], [5.601, 6.633, 23.468], [5.599, 10.355, 23.546], [1.685, 1.382, 23.673], [1.595, 4.827, 23.698], [1.521, 8.48, 23.737], [3.22, 3.13, 24.427], [3.192, 6.678, 23.924], [3.217, 10.198, 24.119], [0.159, 1.311, 25.673], [0.116, 4.934, 25.726], [0.065, 8.417, 25.863], [4.839, 3.1, 26.418], [4.482, 6.62, 26.063], [4.599, 10.301, 26.206], [2.47, 1.64, 26.489], [2.49, 4.621, 26.411], [2.452, 8.514, 26.388], [0.718, 3.309, 28.268], [0.76, 6.504, 27.596], [0.747, 10.427, 27.779], [3.155, 3.227, 28.47], [3.016, 6.943, 28.296], [3.096, 10.269, 28.173], [4.789, 1.366, 28.716], [4.688, 5.156, 28.526], [4.995, 8.358, 28.378]]}}], "notes_on_the_results": {"notes": ["the search could add or remove atoms at the chemical potentials given, as if from a reservoir, and the interface energy includes what that gained; had the two crystals been their only source, with pure elements left over, the same cells would give 1.62 J/m², or less if those elements reacted in turn"]}, "run_times": ["structure search with the learned potential PET-MAD (240 atoms): 965 s on 16 vCPUs (AMD EPYC).", "r²SCAN relaxation in our DFT code (240 atoms): 397 s on 16 vCPUs (AMD EPYC).", "r²SCAN single point in our DFT code (240 atoms): 897 s on 60 vCPUs (AMD EPYC)."]}